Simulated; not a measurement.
{"title": "an adsorbed RuF₂ taking F from the terrace, and leaving as RuF₃, on Ru(10-10) with 1 F on the cell's terrace", "sort": "a metal adatom's uptake of a ligand, and its desorption", "process": "chemical etching, by neutral molecules or atoms in a vacuum, with no ions, light or solvent", "equation": "*RuF₂ + *F → RuF₃(g)", "notation": "A star marks an atom or group that is bound to the metal, and (g) one molecule in the gas. The adatom is written with every ligand that touches it, whether or not that also touches the terrace.", "surface": "Ru(10-10), with one Ru adatom as *RuF₂, and 1 further F on the terrace in each cell (1.1 per nm²). A learned potential relaxed 240 arrangements, and DFT 3 of the lowest that have just those ligands on the adatom, a further F near it and a whole terrace. The lowest that kept those ligands and the terrace in DFT is used, and another form may be lower.", "series": [{"series": "A metal's adatom takes a ligand from the terrace and desorbs (the element that it takes: F; the atoms of that element that it already has: 2; its other ligands, which are O atoms: 0; the atoms of that element on the cell's terrace: 1)", "what_changes": "the metal and its face", "here": "Ru on Ru(10-10)"}, {"series": "A metal's adatom takes a ligand from the terrace and desorbs (the metal and its face: Ru on Ru(10-10); the atoms of that element that it already has: 2; its other ligands, which are O atoms: 0; the atoms of that element on the cell's terrace: 1)", "what_changes": "the element that it takes", "here": "F"}, {"series": "A metal's adatom takes a ligand from the terrace and desorbs (the metal and its face: Ru on Ru(10-10); the element that it takes: F; its other ligands, which are O atoms: 0; the atoms of that element on the cell's terrace: 1)", "what_changes": "the atoms of that element that it already has", "here": 2}, {"series": "A metal's adatom takes a ligand from the terrace and desorbs (the metal and its face: Ru on Ru(10-10); the element that it takes: F; the atoms of that element that it already has: 2; the atoms of that element on the cell's terrace: 1)", "what_changes": "its other ligands, which are O atoms", "here": 0}, {"series": "A metal's adatom takes a ligand from the terrace and desorbs (the metal and its face: Ru on Ru(10-10); the element that it takes: F; the atoms of that element that it already has: 2; its other ligands, which are O atoms: 0)", "what_changes": "the atoms of that element on the cell's terrace", "here": 1}], "method": {"slab": "The slab was cut from the bulk crystal, with 8 atomic layers. The lowest 4 are held at the bulk's places. For this record DFT relaxed all but the 32 held atoms of the slab's 68 (Ru₆₅F₃), in a periodic cell of 10.79 by 10.07 Å at 122° (0.92 nm²) that is 25 Å high.", "dft": "Plane-wave PAW DFT, with a cutoff of 570 eV (around which the plane waves fade out), a 3×3 mesh of k-points centred on Γ, Gaussian smearing of 0.2 eV and a dipole correction. Each gas is one molecule in a box, at the same cutoff. Structures were converged on r²SCAN+rVV10's own forces, to 0.03 eV/Å unless a doubt says otherwise, by our optimiser, in which a learned potential only chooses the next point. Each energy is then a single point with a search for lower electronic states, magnetic ones included.", "search": "Paths were searched with the potential PET-MAD (PET-MAD-S 1.6, learned from r²SCAN without spin), with D3(BJ) added. From 2 choices of reacting atoms it relaxed 97 poses with the bonds half made, tried to climb from 5 of them to saddles, and drove the bonds from 10 other starts, and found 10 paths, repeats included. The choices were of these sorts: with F pulled along the terrace; with F pulled off the terrace. 3 of the lowest paths were then tried in DFT. The record gives the lowest, preferring those without side reactions. Each saddle has a negative curvature in DFT, and was followed down on both sides. A lower path, or another reaction altogether, may exist. Beside those counts, a second search from 22 new starts, with another learned potential, offered DFT two further paths. A further search with the first potential set a terrace's F down all around the group, and pulled it in from 5 places where it came to rest. DFT found no sound and clearly lower path from those. Lastly, a learned potential tried 256 hops, turns and uptakes, in search of a lower route, with any minima that the terrace's symmetry or an exchange of like atoms relates taken as one. That gave none that DFT confirmed as clearly lower. DFT tried and failed to follow 1 route to a sound product.", "zero_point_terms": "They are harmonic, from the vibrations of 9 atoms at and around the reacting bonds, with all the others held.", "warnings": "The optimiser's points go through the program's interface for dynamics, which can warn of a trajectory's energy whenever the search jumps to an unrelated structure. A real change of electronic state at a given structure shows against its single point, and is then listed as a doubt."}, "known_errors": ["This sort of step hasn't been checked against measurements. In a related check of 14 measured bonds of H, O, Cl and I atoms to metals, r²SCAN+rVV10 overbound by a mean 12% (28% in the four with a halogen), where RPBE erred by 5%.", "In 25 such steps whose site and path were searched again, from other seeds and harder, the barrier moved by a mean 0.09 eV (16%). It fell by 0.1 to 0.2 eV in four, and rose by 0.1 to 0.5 eV in six. ", "Energies are electronic ones, extrapolated to no smearing, with no zero-point, thermal or entropy terms and no spin–orbit coupling. They hold for this slab and coverage, and the slab's size wasn't varied for this case.", "The adatom stands for one that a step edge, an ion or earlier etching has supplied, and the cost of making it isn't included. Real metals often etch through a thicker reacted layer, or as dimers and trimers, which weren't calculated."], "doubts": ["The leaving molecule has an open shell, for which semilocal DFT without spin–orbit coupling is less sure. That bears only on the energies to the gas.", "Some of these results are doubtful; see the notes after them."], "reacting_bonds": {"mechanism_searched": "The adatom binds one more F, which may also stay bound to the terrace. The path ends at the adsorbed RuF₃, if that has a minimum, and the desorption is then given only as an energy.", "bonds_to_form": ["Ru65–F68"], "bonds_free_to_break_or_stay": ["Ru59–F68"]}, "outcome": "One saddle was found on the path. The step's largest rise is from the surface before the step to the products apart. At the path's end the new ligand is clear of the terrace.", "values": [{"quantity": "barrier", "definition": "The energy of the saddle less that of the surface before the step.", "eV": {"r²SCAN+rVV10": 0.58, "rev-vdW-DF2": 0.62, "RPBE": 0.61}, "agreement": "The slab's 2 methods with dispersion span 0.04 eV, or 7% of r²SCAN+rVV10's value.", "zero_point_term_to_add_eV": {"r²SCAN+rVV10": 0.0}}, {"quantity": "reverse barrier", "definition": "The energy of the saddle less that of the path's end.", "eV": {"r²SCAN+rVV10": 0.32, "rev-vdW-DF2": 0.35, "RPBE": 0.38}, "agreement": "The slab's 2 methods with dispersion span 0.03 eV, or 9% of r²SCAN+rVV10's value.", "zero_point_term_to_add_eV": {"r²SCAN+rVV10": -0.02}}, {"quantity": "largest rise", "definition": "Each method's own largest rise from one state to a later one, between the reactants and the products, among the states that it calculated. In r²SCAN+rVV10 it's from the surface before the step to the products apart.", "eV": {"r²SCAN+rVV10": 5.37, "rev-vdW-DF2": 5.5, "RPBE": 4.05}, "agreement": "The slab's 2 methods with dispersion span 0.13 eV, or 2% of r²SCAN+rVV10's value."}, {"quantity": "reaction energy", "definition": "The energy of the products apart less that of the surface before the step. It's negative where the step releases energy. The surface after was relaxed from this path's end, and may not be in its lowest form.", "eV": {"r²SCAN+rVV10": 5.37, "rev-vdW-DF2": 5.5, "RPBE": 4.05}, "agreement": "The slab's 2 methods with dispersion agree on the sign, and span 0.13 eV, or 2% of r²SCAN+rVV10's value. RPBE, without dispersion, has the same sign as r²SCAN+rVV10."}, {"quantity": "reaction energy before anything leaves", "definition": "The energy of the path's end less that of the surface before the step. The path's end may not be the adsorbed product's lowest form.", "eV": {"r²SCAN+rVV10": 0.26, "rev-vdW-DF2": 0.27, "RPBE": 0.22}, "zero_point_term_to_add_eV": {"r²SCAN+rVV10": 0.02}}, {"quantity": "desorption energy of what leaves", "definition": "The energy of the products apart less that of the path's end. It includes the surface's relaxation afterwards, and no barrier to it was searched for. The path's end may not be the adsorbed product's lowest form.", "eV": {"r²SCAN+rVV10": 5.11, "rev-vdW-DF2": 5.22, "RPBE": 3.83}, "agreement": "The slab's 2 methods with dispersion agree on the sign, and span 0.11 eV, or 2% of r²SCAN+rVV10's value. RPBE, without dispersion, has the same sign as r²SCAN+rVV10."}], "rate_constants": {"about": "log₁₀ of rates in s⁻¹ over one saddle at one site, by harmonic transition-state theory. Each takes its method's energies, and r²SCAN+rVV10's quantum vibrations of the atoms that the zero-point terms cover, with those under 50 cm⁻¹ raised to that. The spread is that of the methods with dispersion. It isn't the whole error, since tunnelling, other paths, anharmonic motion and the other atoms' entropy are left out. None is given where a barrier is too low for the theory, or from a molecule that the method binds by under 3kT. They haven't been checked against measurements, and aren't rates of growth or etching.", "tables": [{"of": "From the surface before the step over the saddle. The products lie above this saddle, so the whole step can be far slower.", "rates": [{"celsius": 25, "log10_per_second": {"r²SCAN+rVV10": 2.4, "rev-vdW-DF2": 1.7, "RPBE": 2.0}, "spread_in_decades": 0.7}, {"celsius": 250, "log10_per_second": {"r²SCAN+rVV10": 6.7, "rev-vdW-DF2": 6.3, "RPBE": 6.4}, "spread_in_decades": 0.4}, {"celsius": 600, "log10_per_second": {"r²SCAN+rVV10": 8.9, "rev-vdW-DF2": 8.7, "RPBE": 8.8}, "spread_in_decades": 0.2}]}, {"of": "Backwards from the path's end over the saddle.", "rates": [{"celsius": 25, "log10_per_second": {"r²SCAN+rVV10": 7.4, "rev-vdW-DF2": 6.8, "RPBE": 6.3}, "spread_in_decades": 0.6}, {"celsius": 250, "log10_per_second": {"r²SCAN+rVV10": 9.6, "rev-vdW-DF2": 9.3, "RPBE": 9.0}, "spread_in_decades": 0.3}, {"celsius": 600, "log10_per_second": {"r²SCAN+rVV10": 10.9, "rev-vdW-DF2": 10.7, "RPBE": 10.5}, "spread_in_decades": 0.2}]}]}, "notes": ["A separate search found no form of the adsorbed product that lies more than 0.05 eV below the path's end in r²SCAN+rVV10.", "In rev-vdW-DF2 the atoms' moments differ much from r²SCAN+rVV10's in the surface before the step, the saddle, the path's end and the surface after the step.", "In RPBE the atoms' moments differ much from r²SCAN+rVV10's in the surface before the step, the saddle, the path's end and the surface after the step."], "states": {"about": "All of these are r²SCAN+rVV10's, unless a key names another method. An atom's number is its place in the cell, and a bonded neighbour is any atom within about 1.3 times the sum of the covalent radii, which at a saddle can be a mere contact. Energies count from the surface before the step, with any arriving gas far away. An imaginary wavenumber is from DFT's curvature along a direction that the optimiser's model gave, so its size is a lower limit. Atoms' moments are Hirshfeld's. Where a molecule has no bound empty level, its LUMO is a state of its box. A d band's centre is taken from 10 eV below the Fermi level to 5 eV above. The dipole is the whole cell's, and is positive where its positive end is on top.", "in_order": [{"state": "the surface before the step", "is": "a minimum", "energy_eV": 0.0, "lengths_Å": {"Ru65–F68": 4.39, "Ru59–F68": 2.11}, "bonded_neighbours_Å": {"Ru59": "F68 2.11, 8 Ru at 2.62 to 2.72", "Ru65": "F66 2.01, F67 2.03, Ru49 2.49, Ru63 2.57, Ru62 2.58, Ru55 2.68", "F68": "Ru57 2.11, Ru59 2.11"}, "bader_charges_e": {"Ru59": 0.22, "Ru65": 0.55, "F68": -0.66}, "moments_muB": {"cell": -0.53, "Ru59": 0.66, "Ru65": 0.15, "F68": 0.0}, "work_function_eV": 5.2, "d_band_centres_from_the_fermi_level_eV": {"Ru59": -1.75, "Ru65": -1.51}, "cell's_moment_by_method_muB": {"r²SCAN+rVV10": 0.5, "rev-vdW-DF2": 0.0, "RPBE": 0.0}, "dipole_e_Å": -0.16}, {"state": "the path's start", "is": "a minimum", "energy_eV": 0.0, "lengths_Å": {"Ru65–F68": 4.4, "Ru59–F68": 2.12}}, {"state": "the saddle", "is": "a saddle", "energy_eV": 0.58, "lengths_Å": {"Ru65–F68": 1.94, "Ru59–F68": 4.92}, "angles_deg": {"Ru59–F68–Ru65": 112}, "imaginary_wavenumber_per_cm": 88, "bonded_neighbours_Å": {"Ru59": "8 Ru at 2.59 to 2.70", "Ru65": "F68 1.94, F67 2.06, F66 2.06, Ru62 2.56, Ru49 2.57, Ru63 2.61, Ru55 2.63", "F68": "Ru65 1.94"}, "bader_charges_e": {"Ru59": -0.03, "Ru65": 0.89, "F68": -0.63}, "moments_muB": {"cell": -0.6, "Ru59": 0.56, "Ru65": 0.69, "F68": 0.06}, "work_function_eV": 5.55, "dipole_e_Å": -0.34, "other_bonds_since_the_reactants": "Ru57–F68 parted"}, {"state": "the path's end", "is": "a minimum", "energy_eV": 0.26, "lengths_Å": {"Ru65–F68": 1.86, "Ru59–F68": 6.71}, "bonded_neighbours_Å": {"Ru59": "8 Ru at 2.59 to 2.70", "Ru65": "F68 1.86, F67 2.10, F66 2.10, Ru63 2.56, Ru62 2.56, Ru55 2.60, Ru49 2.61", "F68": "Ru65 1.86"}, "bader_charges_e": {"Ru59": -0.02, "Ru65": 0.86, "F68": -0.57}, "moments_muB": {"cell": -0.89, "Ru59": 0.6, "Ru65": 0.06, "F68": 0.0}, "work_function_eV": 5.91, "dipole_e_Å": -0.52, "other_bonds_since_the_reactants": "Ru57–F68 parted"}, {"state": "the surface after the step", "is": "a minimum", "bonded_neighbours_Å": {"Ru59": "8 Ru at 2.60 to 2.70"}, "bader_charges_e": {"Ru59": -0.05}, "moments_muB": {"cell": 0.0, "Ru59": 0.77}, "work_function_eV": 4.86, "cell's_moment_by_method_muB": {"r²SCAN+rVV10": 0.0, "rev-vdW-DF2": 0.0, "RPBE": 0.0}, "dipole_e_Å": 0.01}, {"state": "the leaving gas", "is": "a molecule of RuF₃", "lengths_Å": {"Ru65–F68": 1.83}, "bonded_neighbours_Å": {"Ru65": "F68 1.83, F67 1.85, F66 1.85", "F68": "Ru65 1.83"}, "bader_charges_e": {"Ru65": 1.68, "F68": -0.51}, "moments_muB": {"molecule": 3.0, "Ru65": 2.41, "F66": 0.2, "F67": 0.2, "F68": 0.18}, "homo_lumo_gap_eV": {"r²SCAN+rVV10": 1.47}}]}, "structures": {"about": "Positions in Å of the reacting groups and the atoms that hold them, with the vacuum along +z. The minima and saddles are r²SCAN+rVV10's. The slab is periodic in its plane, so two bonded atoms may be printed a cell apart.", "the path's start": "Ru49 4.06 5.33 12.96; Ru55 1.35 5.31 13.03; Ru57 5.44 7.44 13.76; Ru59 8.06 7.44 13.73; Ru61 -0.01 7.45 13.72; Ru62 2.67 3.20 13.70; Ru63 2.70 7.40 13.74; Ru64 5.38 3.20 13.75; Ru65 2.93 5.29 15.18; F66 1.75 6.85 15.69; F67 4.36 3.92 15.59; F68 6.76 7.43 15.40", "the saddle": "Ru49 4.05 5.32 12.98; Ru55 1.34 5.30 13.00; Ru57 5.42 7.44 13.73; Ru59 8.09 7.44 13.70; Ru61 0.00 7.43 13.73; Ru62 2.66 3.22 13.72; Ru63 2.70 7.44 13.70; Ru64 5.40 3.19 13.73; Ru65 2.76 5.31 15.20; F66 1.53 6.92 15.54; F67 3.94 3.66 15.53; F68 4.05 6.31 16.26", "the path's end": "Ru49 4.06 5.32 13.00; Ru55 1.34 5.31 13.00; Ru57 5.42 7.45 13.71; Ru59 8.09 7.44 13.69; Ru61 0.01 7.44 13.74; Ru62 2.67 3.23 13.72; Ru63 2.72 7.39 13.72; Ru64 5.39 3.19 13.74; Ru65 2.69 5.31 15.22; F66 1.40 6.94 15.50; F67 3.99 3.69 15.50; F68 2.68 5.31 17.08"}, "notes_on_the_results": {"doubts": ["In r²SCAN+rVV10 this slab is slightly lower with weak magnetic moments, which are probably an artefact of the functional.", "The program warned of the electronic state or energy of the surface before the step (unconfirmed state).", "The program warned of the electronic state or energy of the path's start (unconfirmed state).", "The program warned of the electronic state or energy of the path's end (unconfirmed state).", "The relaxation of the leaving gas ran out of steps, with a largest force of 0.17 eV/Å."]}, "run_times": ["search for an adatom's site with the learned potential PET-MAD and D3(BJ), 2 runs (68 atoms): 808 to 1,016 s each on 16 vCPUs (AMD EPYC).", "r²SCAN+rVV10 relaxation, with the learned potential PET-MAD choosing the steps, 15 runs (64 to 68 atoms): 192 to 4,581 s each on 16 vCPUs (AMD EPYC, AMD EPYC 9755, Intel Xeon, Intel Xeon 6975P-C).", "r²SCAN+rVV10 single point, with a search for lower electronic states, 14 runs (64 to 68 atoms): 2,068 to 6,495 s each on 16 vCPUs (AMD EPYC, AMD EPYC 9755, Intel Xeon, Intel Xeon 6975P-C).", "r²SCAN+rVV10 relaxations of a molecule in the DFT code, from several shapes and spins (4 atoms): 2,422 s on 8 vCPUs (AMD EPYC).", "search for the step's paths with the learned potential PET-MAD and D3(BJ) (68 atoms): 1,246 s on 16 vCPUs (AMD EPYC).", "starts for a second search with the learned potential PET-MAD and D3(BJ) (68 atoms): 186 s on 8 vCPUs (AMD EPYC).", "searches for saddles and their ends with a learned potential, and not DFT, 6 runs (68 atoms): 50 to 98 s each on one shared H100.", "single points on a second search's paths with the learned potential PET-MAD and D3(BJ) (68 atoms): 49 s on 4 vCPUs (AMD EPYC).", "r²SCAN+rVV10 search for saddles and their ends in the DFT code, with the learned potential PET-MAD choosing the steps, 3 runs (68 atoms): 4,564 to 38,654 s each on 16 vCPUs (AMD EPYC, AMD EPYC 9755, Intel Xeon 6975P-C).", "r²SCAN+rVV10 relaxation of a molecule in the DFT code, with the learned potential PET-MAD choosing the steps, 3 runs (4 atoms): 221 to 928 s each on 8 vCPUs (AMD EPYC 9755, Intel Xeon).", "r²SCAN+rVV10 single point of a molecule in the DFT code, with a search for lower electronic states, 2 runs (4 atoms): 131 to 159 s each on 8 vCPUs (AMD EPYC 9755, Intel Xeon).", "rev-vdW-DF2 single point of a molecule in the DFT code, with a search for lower electronic states (4 atoms): 46 s on 8 vCPUs (AMD EPYC 9755).", "RPBE single point of a molecule in the DFT code, with a search for lower electronic states (4 atoms): 121 s on 8 vCPUs (Intel Xeon).", "rev-vdW-DF2 single point, with a search for lower electronic states, 2 runs (68 atoms): 460 to 639 s each on 16 vCPUs (AMD EPYC 9755, Intel Xeon 6975P-C).", "RPBE single point, with a search for lower electronic states, 2 runs (68 atoms): 540 to 811 s each on 16 vCPUs (AMD EPYC 9755, Intel Xeon 6975P-C).", "rev-vdW-DF2 single points on 3 structures in the DFT code, with a search for lower electronic states (68 atoms): 1,388 s on 16 vCPUs (Intel Xeon 6975P-C).", "RPBE single points on 3 structures in the DFT code, with a search for lower electronic states (68 atoms): 2,081 s on 16 vCPUs (Intel Xeon Platinum 8488C).", "r²SCAN+rVV10 force constants by finite differences in the DFT code, 4 runs (64 to 68 atoms): 3,218 to 6,279 s each on 16 vCPUs (Intel Xeon 6975P-C).", "search for paths from an adatom's other sides with the learned potential PET-MAD and D3(BJ) (68 atoms): 790 s on 16 vCPUs (AMD EPYC).", "relaxations with a learned potential, and not DFT (68 atoms): 1 s on one shared H100.", "r²SCAN+rVV10 rough relaxation of a proposed saddle across its mode in the DFT code, with the learned potential PET-MAD choosing the steps, 11 runs (68 atoms): 1,372 to 2,454 s each on 16 vCPUs (AMD EPYC 9755).", "r²SCAN+rVV10 rough relaxation of a proposed minimum in the DFT code, with the learned potential PET-MAD choosing the steps, 6 runs (68 atoms): 1,347 to 2,621 s each on 16 vCPUs (AMD EPYC 9755, Intel Xeon Platinum 8259CL)."]}